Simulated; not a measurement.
{"series": "Ag in conducting borides, oxides and phosphides, on a metal's site", "what_changes": "the host", "about": "These values are gathered from the members' own records, and the series may have further members that aren't given here. A pair of members is compared in the methods that have both. The methods disagree on it if two put it in opposite orders, each by more than any stated margin, and it's otherwise too close to tell if one is within that margin. Signs are counted likewise. A percentage is null where the mean size is within the margin. Agreement between methods doesn't show that they're right.", "quantities": [{"quantity": "the solution energy from the guest's element, with the replaced atom going to its own pure element, in eV", "methods_and_checks": [{"for": ["TiB₂ (Ti site)", "ZrB₂ (Zr site)", "NbB₂ (Nb site)", "MoP (Mo site)", "HfB₂ (Hf site)", "TaB₂ (Ta site)", "IrO₂ (Ir site)"], "about": "Calculated in the DFT code at 0 K, at r²SCAN's structures, which began from a learned potential's search. The other methods are single points. These solution energies haven't been checked against measurements."}, {"for": ["RuO₂ (Ru site)"], "about": "The other methods are single points. These solution energies haven't been checked against measurements."}], "members": [{"member": "TiB₂ (Ti site)", "note": "Its own record lists a doubt.", "r²SCAN": 6.97, "PBEsol": 6.82, "RPBE": 6.59, "optB86b-vdW": 6.73}, {"member": "ZrB₂ (Zr site)", "note": "Its own record lists a doubt.", "r²SCAN": 5.96, "PBEsol": 5.94, "RPBE": 5.72, "optB86b-vdW": 5.83}, {"member": "NbB₂ (Nb site)", "note": "Its own record lists a doubt.", "r²SCAN": 4.44, "PBEsol": 4.45, "RPBE": 4.31, "optB86b-vdW": 4.28}, {"member": "MoP (Mo site)", "r²SCAN": 3.33, "PBEsol": 3.31, "RPBE": 3.2, "optB86b-vdW": 3.21}, {"member": "RuO₂ (Ru site)"}, {"member": "HfB₂ (Hf site)", "note": "Its own record lists a doubt.", "r²SCAN": 6.08, "PBEsol": 6.02, "RPBE": 5.71, "optB86b-vdW": 5.88}, {"member": "TaB₂ (Ta site)", "note": "Its own record lists a doubt.", "r²SCAN": 4.08, "PBEsol": 4.09, "RPBE": 3.88, "optB86b-vdW": 3.9}, {"member": "IrO₂ (Ir site)", "r²SCAN": 3.12, "PBEsol": 2.69, "RPBE": 2.49, "optB86b-vdW": 2.71}]}, {"quantity": "the migration barrier of the guest and a vacancy as a pair, along the easiest direction, in eV", "methods_and_checks": [{"for": ["TiB₂ (Ti site)", "ZrB₂ (Zr site)", "NbB₂ (Nb site)", "MoP (Mo site)", "HfB₂ (Hf site)", "TaB₂ (Ta site)", "IrO₂ (Ir site)"], "about": "Calculated in the DFT code at 0 K, at r²SCAN's structures, which began from a learned potential's search. The other methods are single points. In compounds, activation energies were on average 51% off the measured ones, and 9 of 10 were too high. That misses our mark for the values."}, {"for": ["RuO₂ (Ru site)"], "about": "The other methods are single points. In compounds, activation energies were on average 51% off the measured ones, and 9 of 10 were too high. That misses our mark for the values."}], "members": [{"member": "TiB₂ (Ti site)", "note": "Its own record lists a doubt.", "r²SCAN": 5.19, "PBEsol": 5.34, "RPBE": 4.98, "optB86b-vdW": 5.15}, {"member": "ZrB₂ (Zr site)", "note": "Its own record lists a doubt.", "r²SCAN": 4.64, "PBEsol": 4.82, "RPBE": 4.57, "optB86b-vdW": 4.67}, {"member": "NbB₂ (Nb site)", "note": "A host atom's hop limits the path, and atoms can take wrong sites well under its top. Cycles with two host atoms on wrong sites weren't tried, so the barrier is an upper bound. Its own record lists a doubt.", "r²SCAN": 5.46, "PBEsol": 5.7, "RPBE": 5.32, "optB86b-vdW": 5.39}, {"member": "MoP (Mo site)", "note": "Its own record lists a doubt.", "r²SCAN": 3.89, "PBEsol": 4.08, "RPBE": 3.75, "optB86b-vdW": 3.92}, {"member": "RuO₂ (Ru site)"}, {"member": "HfB₂ (Hf site)", "note": "Its own record lists a doubt.", "r²SCAN": 5.07, "PBEsol": 5.19, "RPBE": 4.88, "optB86b-vdW": 5.01}, {"member": "TaB₂ (Ta site)", "note": "A host atom's hop limits the path, and atoms can take wrong sites well under its top. Cycles with two host atoms on wrong sites weren't tried, so the barrier is an upper bound. Its own record lists a doubt.", "r²SCAN": 5.72, "PBEsol": 5.88, "RPBE": 5.45, "optB86b-vdW": 5.54}, {"member": "IrO₂ (Ir site)", "note": "Its own record lists a doubt.", "r²SCAN": 4.66, "PBEsol": 4.58, "RPBE": 4.01, "optB86b-vdW": 4.39}]}, {"quantity": "the activation energy at a fixed concentration of vacancies, in eV", "methods_and_checks": [{"for": ["TiB₂ (Ti site)", "ZrB₂ (Zr site)", "NbB₂ (Nb site)", "MoP (Mo site)", "HfB₂ (Hf site)", "TaB₂ (Ta site)", "IrO₂ (Ir site)"], "about": "Calculated in the DFT code at 0 K, at r²SCAN's structures, which began from a learned potential's search. The other methods are single points. In compounds, activation energies were on average 51% off the measured ones, and 9 of 10 were too high. That misses our mark for the values."}, {"for": ["RuO₂ (Ru site)"], "about": "The other methods are single points. In compounds, activation energies were on average 51% off the measured ones, and 9 of 10 were too high. That misses our mark for the values."}], "members": [{"member": "TiB₂ (Ti site)", "note": "Its own record lists a doubt.", "r²SCAN": 5.07, "PBEsol": 5.18, "RPBE": 4.83, "optB86b-vdW": 5.01}, {"member": "ZrB₂ (Zr site)", "note": "Its own record lists a doubt.", "r²SCAN": 4.62, "PBEsol": 4.76, "RPBE": 4.52, "optB86b-vdW": 4.62}, {"member": "NbB₂ (Nb site)", "note": "A host atom's hop limits the path, and atoms can take wrong sites well under its top. Cycles with two host atoms on wrong sites weren't tried, so the barrier is an upper bound. Its own record lists a doubt.", "r²SCAN": 5.35, "PBEsol": 5.64, "RPBE": 5.26, "optB86b-vdW": 5.35}, {"member": "MoP (Mo site)", "note": "Its own record lists a doubt.", "r²SCAN": 3.62, "PBEsol": 3.85, "RPBE": 3.49, "optB86b-vdW": 3.68}, {"member": "RuO₂ (Ru site)"}, {"member": "HfB₂ (Hf site)", "note": "Its own record lists a doubt.", "r²SCAN": 5.13, "PBEsol": 5.23, "RPBE": 4.91, "optB86b-vdW": 5.05}, {"member": "TaB₂ (Ta site)", "note": "A host atom's hop limits the path, and atoms can take wrong sites well under its top. Cycles with two host atoms on wrong sites weren't tried, so the barrier is an upper bound. Its own record lists a doubt.", "r²SCAN": 5.55, "PBEsol": 5.76, "RPBE": 5.33, "optB86b-vdW": 5.44}, {"member": "IrO₂ (Ir site)", "note": "Its own record lists a doubt.", "r²SCAN": 4.57, "PBEsol": 4.5, "RPBE": 3.93, "optB86b-vdW": 4.31}]}, {"quantity": "the binding energy of the lowest pair of the guest and a vacancy, positive where they attract, in eV", "methods_and_checks": [{"for": ["TiB₂ (Ti site)", "ZrB₂ (Zr site)", "NbB₂ (Nb site)", "MoP (Mo site)", "HfB₂ (Hf site)", "TaB₂ (Ta site)", "IrO₂ (Ir site)"], "about": "Calculated in the DFT code at 0 K, at r²SCAN's structures, which began from a learned potential's search. The other methods are single points. In compounds, activation energies were on average 51% off the measured ones, and 9 of 10 were too high. That misses our mark for the values."}, {"for": ["RuO₂ (Ru site)"], "about": "The other methods are single points. In compounds, activation energies were on average 51% off the measured ones, and 9 of 10 were too high. That misses our mark for the values."}], "members": [{"member": "TiB₂ (Ti site)", "note": "Its own record lists a doubt.", "r²SCAN": 0.12, "PBEsol": 0.16, "RPBE": 0.15, "optB86b-vdW": 0.15}, {"member": "ZrB₂ (Zr site)", "note": "Its own record lists a doubt.", "r²SCAN": 0.02, "PBEsol": 0.06, "RPBE": 0.05, "optB86b-vdW": 0.05}, {"member": "NbB₂ (Nb site)", "note": "A host atom's hop limits the path, and atoms can take wrong sites well under its top. Cycles with two host atoms on wrong sites weren't tried, so the barrier is an upper bound. Its own record lists a doubt.", "r²SCAN": 0.11, "PBEsol": 0.05, "RPBE": 0.06, "optB86b-vdW": 0.04}, {"member": "MoP (Mo site)", "note": "Its own record lists a doubt.", "r²SCAN": 0.27, "PBEsol": 0.24, "RPBE": 0.26, "optB86b-vdW": 0.24}, {"member": "RuO₂ (Ru site)"}, {"member": "HfB₂ (Hf site)", "note": "Its own record lists a doubt.", "r²SCAN": -0.06, "PBEsol": -0.04, "RPBE": -0.03, "optB86b-vdW": -0.04}, {"member": "TaB₂ (Ta site)", "note": "A host atom's hop limits the path, and atoms can take wrong sites well under its top. Cycles with two host atoms on wrong sites weren't tried, so the barrier is an upper bound. Its own record lists a doubt.", "r²SCAN": 0.18, "PBEsol": 0.11, "RPBE": 0.12, "optB86b-vdW": 0.1}, {"member": "IrO₂ (Ir site)", "note": "Its own record lists a doubt.", "r²SCAN": 0.09, "PBEsol": 0.09, "RPBE": 0.08, "optB86b-vdW": 0.08}]}]}